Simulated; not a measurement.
{"formula": "Cs2KGaAs2", "space_group": "Ibam", "property": "spin–orbit splittings at the band edges", "method": {"name": "r²SCAN with spin–orbit coupling", "program": "dft", "known_error": "In our tests on 11 semiconductors with no atom heavier than tellurium, r²SCAN's split-off energies were typically 5% under the measured ones (in Carrier and Wei, arXiv:cond-mat/0403409), while its gaps are usually too narrow, and its spin splittings have had only one test against measurement (Sakano et al., arXiv:1205.3005)."}, "notes": ["The bands, and so the gap, were made self-consistent with spin–orbit coupling, with no atom moved.", "The crystal has an inversion, which with time reversal keeps every level twofold, so no band's spins are split.", "Coordinates of k are in the reciprocal axes of the conventional cell.", "The remaining notes are on the crystal's structure and ground state.", "The gap in r²SCAN+rVV10 is typically 20 to 30% too narrow, by our tests."], "values": {"r²SCAN_gap_without_the_coupling_eV": 1.19, "r²SCAN_gap_with_the_coupling_eV": 1.18, "valence_top_at": "near k = (0, 0.5, 0)", "conduction_bottom_at": "Γ", "valence_spin_splitting_meV": 0, "valence_spin_splitting_coefficient_α_eV_Å": 0, "conduction_spin_splitting_meV": 0, "conduction_spin_splitting_coefficient_α_eV_Å": 0}, "structure": {"cell": {"a": 7.59, "b": 15.682, "c": 6.826}, "sites": [["Cs", "8j", 0.2436, 0.3261, 0], ["K", "4a", 0, 0, 0.25], ["Ga", "4b", 0.5, 0, 0.25], ["As", "8j", 0.1796, 0.585, 0]], "relaxed_in": "r²SCAN+rVV10", "starting_structure": "a calculated one from the Alexandria database"}, "ground_state": {"method": "r²SCAN+rVV10", "program": "dft", "energy_above_hull_meV_per_atom": 0, "magnetic_order": "none"}, "notes_on_the_results": {"notes": ["Without the coupling, neither edge is a threefold level that lies clear of the other bands, so no split-off energy is given."]}, "run_times": {"this_property": ["r²SCAN single point, 2 runs (12 atoms): 11 s (32 k-points) and 23 s (96 k-points) on 4 vCPUs (Intel Xeon).", "r²SCAN single point with band energies, 2 runs (12 atoms, 32 k-points): 19 s (bands at 11 k-points) and 26 s (bands at 30 k-points) on 4 vCPUs (Intel Xeon).", "r²SCAN+SOC single point with band energies (12 atoms, 32 k-points, with a search for the band edges over many further k-points): 19 s on 16 vCPUs (Intel Xeon).", "Together these used 10 vCPU-minutes."]}}